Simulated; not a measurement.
{"formula": "LiCrP2S7", "space_group": "C2", "property": "magnetic ordering temperature, exchange couplings and magnons", "method": {"name": "r²SCAN+rVV10 fit to collinear orders' energies, with a classical Monte Carlo", "program": "The DFT code and UppASD 6.0.2", "known_error": "On insulators in our tests, it came within a quarter of the measured ordering temperature for 8 of 17, and was mostly too high."}, "notes": ["The couplings are from the energies of collinear orders, with the relaxed crystal held. 10 runs were made, in cells of up to 22 atoms. The k-meshes have 18 to 20 points.", "They are fitted to E = −Σ J e·e over pairs of unit vectors, so a positive J favours parallel spins. There are 5 couplings, out to 8.6 Å, which take in those of longer bonds. They have as many terms as there are energies, so nothing tests the fit.", "The magnons are from linear spin-wave theory without anisotropy.", "The Curie–Weiss temperature is much rougher than an ordering temperature, and can have the wrong sign where couplings compete.", "A coupling's neighbours are the number of such pairs that an atom of its first site has, on average.", "With the same couplings, quantum spins S would have mean-field and Curie–Weiss temperatures (S + 1)/S times as large as these classical ones.", "For Cr, Mn, Fe and Ni, r²SCAN's couplings are about 1.2 to 2.2 times too strong (judging by Alaei et al., arXiv:2504.15764). Classical spins order too low, which partly hides that in the temperature.", "The remaining notes are on the crystal's structure and ground state.", "Without a U, the gap in r²SCAN+rVV10 of a compound with moments on an open d shell can be several times too narrow.", "r²SCAN+rVV10 can choose the wrong magnetic order, or give one to a crystal that really has none."], "values": {"neel_temperature_K": 6.5, "mean_field_temperature_K": 13, "curie_weiss_temperature_K": -22, "model_keeps_the_order": true, "magnon_bandwidth_meV": 3.0, "fastest_magnon_speed_km_per_s": 2.1, "slowest_magnon_speed_km_per_s": 0.38, "mean_spins_with_what_they_induce_μB": {"Cr": 3.0}, "chief_couplings": [{"pair": "Cr–Cr", "distance_Å": 6.42, "neighbours": 4, "spins": "opposed", "J_meV": -1.08}, {"pair": "Cr–Cr", "distance_Å": 7.93, "neighbours": 2, "spins": "opposed", "J_meV": -0.03}, {"pair": "Cr–Cr", "distance_Å": 8.1, "neighbours": 2, "spins": "opposed", "J_meV": -0.14}, {"pair": "Cr–Cr", "distance_Å": 8.27, "neighbours": 4, "spins": "parallel", "J_meV": -0.05}, {"pair": "Cr–Cr", "distance_Å": 8.61, "neighbours": 2, "spins": "parallel", "J_meV": -0.49}]}, "structure": {"cell": {"a": 8.608, "b": 9.526, "c": 7.935, "beta": 121.54}, "sites": [["Li", "2a", 0, 0, 0], ["Cr", "2b", 0, 0.7129, 0.5], ["P", "4c", 0.1606, 0.0716, 0.4354], ["S", "2b", 0, 0.204, 0.5], ["S", "4c", 0.0257, 0.8933, 0.2937], ["S", "4c", 0.0837, 0.5455, 0.3333], ["S", "4c", 0.1862, 0.1955, 0.2419]], "relaxed_in": "r²SCAN+rVV10", "starting_structure": "a calculated one from the Alexandria database"}, "ground_state": {"method": "r²SCAN+rVV10", "program": "dft", "energy_above_hull_meV_per_atom": 62, "magnetic_order": "antiferromagnetic"}, "notes_on_the_results": {"notes": ["All of one atom's couplings add up to: Cr +3.49 meV. In such a sum each counts as positive where it favours this order. In the model, parallel spins lie 4.6 meV per spin above this order, with the structure held.", "In the model this order is stable against every small turn, so no spiral, canting or other order lies lower."]}, "run_times": {"this_property": ["r²SCAN+rVV10 single point, 10 runs (22 atoms, spin-polarised): from 9 s (18 k-points) to 17 s (20 k-points) on 16 vCPUs (Intel Xeon), summing to 2.2 min.", "UppASD, classical Heisenberg Monte Carlo temperature scan with the model's ground state and spin waves (2 spins and 14 couplings per cell, supercells of some thousands of spins): 33 s on 16 vCPUs (AMD EPYC).", "Together these used 44 vCPU-minutes."]}}